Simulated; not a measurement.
{"formula": "TiBi2", "space_group": "Fddd", "property": "surface energy and work function", "of": {"face": "(0 0 1)", "terminations": ["2 Bi, with Bi at 1.54 Å beneath it as cut", "Bi, with 2 Ti at 0.92 Å beneath it as cut"]}, "method": {"name": "r²SCAN on a slab", "program": "dft", "known_error": "In our r²SCAN tests, work functions were 0.2 eV too low on average and up to 0.7 (37 faces of 16 crystals), and five elements' mean surface energies within 21% of measurement; compounds' are untested."}, "notes": ["The surface stress is rough: in our test on one face of a metal, it went from 0.8 to 1.9 N/m with the mesh and the thickness.", "The cut breaks 13.5 Ti–Bi (2.95 to 3.01 Å) and 3.4 Bi–Bi (3.07 Å) bonds per nm², for the two new faces together.", "The slab's two sides differ, so its energy and stress are their means, and any pair of numbers is in the order of the terminations.", "The slab is bare and stoichiometric. A learned potential (PET-OMat) chose its cut and starting positions, from which r²SCAN relaxed it, with its middle held. A reconstruction may have been missed, and no other thickness was tried.", "The values leave out spin–orbit coupling."], "structure": {"origin_choice": 2, "cell": {"a": 5.798, "b": 10.241, "c": 19.64}, "sites": [["Ti", "16g", 0.125, 0.125, 0.2513], ["Bi", "16f", 0.125, 0.292, 0.125], ["Bi", "16g", 0.125, 0.125, 0.5467]], "relaxed_in": "r²SCAN", "starting_structure": "a calculated one from the Open Quantum Materials Database", "slab": {"atoms": 24, "thickness_A": 19.6, "surface_cell": {"a": 5.8, "b": 5.88, "gamma": 60.5}}}, "values": {"mean_surface_energy_J_per_m2": 0.67, "work_function_eV": [4.49, 4.32], "mean_tensile_surface_stress_averaged_over_directions_N_per_m": 2.3, "outer_atoms_move_out_from_slab_middle_A": [{"Bi": 0.01}, {"Bi": 0.25}]}, "ground_state": {"method": "r²SCAN", "program": "dft", "energy_above_hull_meV_per_atom": 2, "magnetic_order": "none"}, "notes_on_the_results": {"notes": ["Another cut of this face gives 0.7 J/m²."]}, "run_times": {"this_property": ["The learned potential PET-OMat, first guess at the structure, which DFT may not use (12 atoms): 7 s on 4 vCPUs (Intel Xeon).", "The learned potential PET-OMat, screening and relaxations of candidate slabs, 3 runs (at most 112 atoms): from 28 s (1 face) to 4.3 min (14 faces) on 16 vCPUs, summing to 5.2 min.", "r²SCAN relaxation in a fixed cell (36 atoms, 28 k-points, cell with vacuum, 7 steps): 61 s on 16 vCPUs (AMD EPYC).", "r²SCAN single point (36 atoms, 60 k-points, cell with vacuum): 2.7 min on 16 vCPUs (Intel Xeon).", "r²SCAN single point, 2 runs (12 atoms): 55 s (700 k-points) and 3.0 min (840 k-points) on 4 vCPUs (Intel Xeon).", "r²SCAN relaxation in a fixed cell, 4 runs (cell with vacuum): from 54 s (24 atoms, 49 k-points, 5 steps) to 2.6 min (36 atoms, 28 k-points, 6 steps) on 16 vCPUs, summing to 7.0 min.", "r²SCAN single point, 6 runs: from 65 s (24 atoms, 100 k-points, cell with vacuum) to 2.7 min (48 atoms, 60 k-points, cell with vacuum) on 16 vCPUs (Intel Xeon), summing to 11 min.", "Together these used 7.5 vCPU-hours.", "These runs were for 5 cuts of its faces together."]}}